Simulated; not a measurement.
{"formula": "CuGaSe2", "space_group": "I-42d", "property": "phonon spectrum", "method": {"name": "harmonic phonons by finite displacements in r²SCAN", "program": "The DFT code for the forces and phonopy 4.13 for the interpolation, with our own scripts for the force constants and sums", "known_error": "In our tests of r²SCAN on insulators without moments, the highest optical frequency at Γ, without any longitudinal shift, was typically 1.3% from the measured one (91 crystals) and the entropy at 298 K 1.2% (62), with nine in ten within about 6 and 4%, but one soft polar mode was 30% too low."}, "notes": ["The force constants are from frozen waves at 4 distinct wavevectors, on a superlattice that is at least 11 Å across.", "The LO–TO splitting is from Born charges and ε∞ found by perturbation theory with r²SCAN.", "The optical frequencies at Γ are without the shift of the longitudinal modes.", "The sums over the modes are given whether or not the crystal survives to each temperature, and leave out anharmonicity and thermal expansion.", "An instability between the calculated wavevectors could be missed, as could a weak one to a uniform strain.", "The Debye temperature is that of a Debye spectrum with the same mean frequency, and can lie far from the usual one, which rests on the sound waves.", "The dispersion's lines are in the reciprocal axes of the conventional cell, and run from Γ up to the wave that doubles the primitive cell. A point with * is interpolated, which is least sure for the lowest branches, and can make a real mode imaginary. At ζ = 0 the longitudinal modes have their shift for that direction.", "Wavevectors q are in the reciprocal axes of the conventional cell.", "The remaining notes are on the crystal's structure and ground state.", "r²SCAN puts Cu's and Ag's filled d levels too high, so such a compound's gap is typically 0.6 to 1.1 eV too narrow, and can close."], "structure": {"cell": {"a": 5.608, "c": 11.099}, "sites": [["Cu", "4a", 0, 0, 0], ["Ga", "4b", 0, 0, 0.5], ["Se", "8d", 0.2464, 0.25, 0.125]], "relaxed_in": "r²SCAN", "starting_structure": "a measured one from the Crystallography Open Database"}, "values": {"has_imaginary_modes": false, "highest_frequency_cm-1": 261, "optical_frequencies_at_gamma_cm-1": [66, 66, 83, 92, 96, 96, 154, 154, 174, 180, 182, 190, 191, 191, 201, 236, 236, 240, 241, 241, 245], "highest_longitudinal_frequency_at_gamma_cm-1": 261, "frequencies_at_zone_boundary_cm-1": {"q = (1/2, 1/2, 0)": [54, 54, 57, 57, 63, 63, 89, 89, 138, 138, 155, 155, 183, 183, 190, 190, 203, 203, 236, 236, 243, 243, 248, 248], "q = (1/2, 0, 1/2)": [58, 58, 68, 72, 75, 83, 94, 96, 121, 122, 151, 154, 180, 186, 188, 192, 195, 197, 232, 237, 241, 249, 249, 258], "q = (0, 0, 1)": [58, 58, 64, 64, 73, 73, 75, 75, 117, 117, 159, 159, 190, 190, 191, 191, 199, 199, 234, 234, 251, 251, 253, 253]}, "dispersion_cm-1": {"(ζ, 0, 0)": {"ζ = 0": [0, 0, 0, 66, 66, 83, 92, 96, 96, 154, 154, 174, 180, 182, 190, 191, 194, 201, 236, 238, 240, 241, 245, 260], "ζ = 1/4*": [35, 42, 59, 68, 68, 79, 89, 95, 97, 149, 152, 169, 180, 184, 189, 192, 194, 198, 233, 239, 240, 245, 247, 259], "ζ = 1/2*": [58, 63, 64, 65, 80, 88, 91, 92, 112, 136, 142, 159, 179, 186, 189, 193, 195, 197, 232, 237, 241, 248, 249, 258], "ζ = 3/4*": [60, 63, 63, 70, 75, 78, 82, 83, 122, 125, 148, 158, 184, 187, 191, 193, 194, 200, 236, 238, 244, 248, 251, 256], "ζ = 1": [58, 58, 64, 64, 73, 73, 75, 75, 117, 117, 159, 159, 190, 190, 191, 191, 199, 199, 234, 234, 251, 251, 253, 253]}, "(ζ, ζ, 0)": {"ζ = 0": [0, 0, 0, 66, 66, 83, 92, 96, 96, 154, 154, 174, 180, 182, 190, 191, 194, 201, 236, 238, 240, 241, 245, 260], "ζ = 1/8*": [23, 28, 46, 66, 69, 81, 90, 95, 97, 151, 153, 171, 181, 183, 188, 191, 196, 200, 237, 238, 239, 242, 245, 260], "ζ = 1/4*": [40, 53, 65, 67, 75, 86, 86, 88, 95, 148, 151, 165, 180, 184, 188, 192, 199, 199, 236, 238, 241, 241, 246, 257], "ζ = 3/8*": [52, 58, 59, 65, 69, 70, 80, 93, 116, 148, 153, 158, 180, 184, 189, 193, 200, 201, 236, 238, 242, 243, 247, 252], "ζ = 1/2": [54, 54, 57, 57, 63, 63, 89, 89, 138, 138, 155, 155, 183, 183, 190, 190, 203, 203, 236, 236, 243, 243, 248, 248]}, "(0, 0, ζ)": {"ζ = 0": [0, 0, 0, 66, 66, 84, 92, 96, 96, 154, 154, 174, 180, 182, 191, 191, 197, 201, 236, 236, 241, 241, 245, 261], "ζ = 1/4*": [17, 17, 32, 66, 66, 83, 90, 94, 94, 155, 155, 169, 182, 183, 191, 191, 197, 202, 235, 235, 243, 243, 246, 260], "ζ = 1/2*": [34, 34, 62, 65, 65, 81, 85, 88, 88, 156, 157, 157, 185, 186, 191, 191, 198, 202, 235, 235, 246, 246, 248, 258], "ζ = 3/4*": [50, 50, 64, 64, 75, 79, 80, 80, 93, 139, 158, 158, 189, 189, 190, 190, 198, 200, 234, 234, 250, 250, 250, 255], "ζ = 1": [58, 58, 64, 64, 73, 73, 75, 75, 117, 117, 159, 159, 190, 190, 191, 191, 199, 199, 234, 234, 251, 251, 253, 253]}}, "density_of_states": {"bin_width_cm-1": 20, "percent_of_modes": [0, 1, 7, 16, 11, 1, 3, 10, 1, 22, 2, 9, 16, 0]}, "mean_frequency_cm-1": 156, "mean_frequency_by_element_cm-1": {"Cu": 120, "Ga": 173, "Se": 164}, "debye_temperature_of_the_mean_frequency_K": 298, "widest_gap_cm-1": 27, "branch_groups": [{"branches": 18, "range_cm-1": [0, 205], "kinetic_energy_percent": {"Se": 51, "Cu": 33, "Ga": 16}}, {"branches": 6, "range_cm-1": [232, 261], "kinetic_energy_percent": {"Ga": 51, "Se": 48}}], "zero_point_energy_meV_per_atom": 28.9, "vibrational_free_energy_meV_per_atom": {"50 K": 28, "100 K": 24, "200 K": 2, "298 K": -30, "600 K": -172, "1000 K": -420}, "vibrational_entropy_J_per_K_mol_atoms": {"50 K": 4.6, "100 K": 13.2, "200 K": 26.8, "298 K": 36.0, "600 K": 52.9, "1000 K": 65.6}, "isochoric_heat_capacity_J_per_K_mol_atoms": {"50 K": 8.3, "100 K": 16.5, "200 K": 22.1, "298 K": 23.6, "600 K": 24.6, "1000 K": 24.8}, "isochoric_specific_heat_at_298_K_J_per_g_K": 0.324, "mean_on_site_force_constant_N_per_m": {"Cu": 65, "Ga": 149, "Se": 146}, "rms_displacement_along_one_axis_at_298_K_Å": {"Cu": 0.125, "Ga": 0.098, "Se": 0.094}, "rms_displacement_along_one_axis_at_0_K_Å": {"Cu": 0.053, "Ga": 0.044, "Se": 0.041}, "rms_displacement_by_axis_at_298_K_Å": {"Cu": {"c": 0.125, "perpendicular to c": 0.125}, "Ga": {"c": 0.096, "perpendicular to c": 0.099}, "Se": {"c": 0.095, "perpendicular to c": 0.094}}}, "measured": ["The measured highest infrared-active phonon that isn't an LO mode is 257 cm⁻¹, by infrared spectroscopy (quoted by Syrbu et al., Fizika i Tekhnika Poluprovodnikov, 1997).", "A measured frequency includes anharmonicity, which a harmonic one leaves out, and a mode that the measurement doesn't see can lie higher.", "Measured: Debye temperature 275 K (chalcopyrite).", "Measured: Debye temperature 262 K (calorimetric, specific heat).", "Measured: highest zone-centre phonon 273 cm⁻¹ (chalcopyrite, single crystal, E mode, Raman)."], "ground_state": {"method": "r²SCAN", "program": "dft", "energy_above_hull_meV_per_atom": 0, "magnetic_order": "none"}, "notes_on_the_results": {"notes": ["The zone's boundary is listed only where a wave doubles the cell. The softest mode there has 45% of its kinetic energy on Se, 44% on Cu and 11% on Ga. Cu moves furthest."]}, "run_times": {"this_property": ["r²SCAN single point (8 atoms, 288 k-points): 23 s on 4 vCPUs (AMD EPYC).", "r²SCAN single point, 31 runs: from 16 s (8 atoms, 288 k-points) to 42 s (16 atoms, 144 k-points) on 16 vCPUs (AMD EPYC), summing to 16 min.", "r²SCAN DFPT permittivity and Born charges with their ground state (8 atoms, 245 k-points, 245-point k-mesh for the density and further k-points of its own for the field's response): 45 s on 16 vCPUs (AMD EPYC).", "phonopy, phonon spectrum and thermal properties from given force constants (8 atoms): 2 s on 4 vCPUs (AMD EPYC).", "phonopy, phonon density of states from given force constants (8 atoms): 2 s on 4 vCPUs (AMD EPYC).", "phonopy, phonon dispersion from given force constants (8 atoms): 2 s on 4 vCPUs (AMD EPYC).", "Together these used 4.6 vCPU-hours."]}}